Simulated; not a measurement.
{"fragment": "SiH2Br", "formula": "SiH2Br", "face": "Mo(111)", "about": "Part of a network of reactions for the thermal atomic layer deposition of Mo on itself. The slab was cut from the crystal at rev-vdW-DF2's lattice (a = 3.149 Å), and is 9.7 Å thick, with its lowest 50% of atoms held. In rev-vdW-DF2 its surface energy is 8% above that of the lowest face that was tried, (110). In rev-vdW-DF2's tests of this slab with Cl, CO and an adatom, a finer k-mesh than the energies' moved an energy of adsorption by up to 0.03 eV (1.5%), a wider cell (where the site was the same) by 0.010 eV (0.6%), and more held layers by 0.06 eV (3.7%), where the percentages are of those energies' mean size.", "method": "Plane-wave PAW DFT. rev-vdW-DF2 made the structures and vibrations, from starts that learned potentials proposed, and r²SCAN+rVV10, optB88-vdW and RPBE are single points on those structures. optB88-vdW is close kin to rev-vdW-DF2, so their agreement shows little, and RPBE has no dispersion, so it binds large fragments too weakly. A star marks what is adsorbed. Each fragment is alone in its cell on a clean face, where a film that grows is crowded and rough. Energies are electronic, with no zero-point energy unless they say so. The slab is Mo84, with its lowest 42 atoms held, in a cell of 1.20 nm² by 25 Å, with a dipole correction. Its k-mesh is 2×2 shifted for structures and 3×3 shifted for energies, which are extrapolated from a Gaussian smearing of 0.2 eV. Each energy had a search for lower electronic states. rev-vdW-DF2's also tested for a magnet, and the other methods have spin only where it found one. Free molecules and solids were relaxed in rev-vdW-DF2 too, in cells and meshes of their own, and each method has one cutoff for them and the slab. Atoms count as bonded within 1.22 times the sum of their covalent radii plus 0.1 Å, and hollows of different stacking aren't told apart. Wavenumbers are with the slab held still, so by the reduced mass the stretch of a bond to one of its atoms is too low, by up to about half where that atom is much the lighter.", "search": "The learned potential PET-MAD relaxed 40 starts, which were made by docking it at random sites. It then tried 16 changes to the lowest. Another learned potential relaxed 96 more starts. DFT relaxed 2 of the proposed structures.", "known_errors": ["Against 9 binding energies of H, O and small molecules on Ru, Rh and Ir, derived from measurements, the mean absolute error was 0.33 eV (29% of the mean size) in rev-vdW-DF2, 0.49 (43%) in r²SCAN+rVV10, 0.33 (29%) in optB88-vdW and 0.29 (25%) in RPBE. In rev-vdW-DF2, all of them were too strong. RPBE's error is mostly that of NH₃ and two alkanes, which it binds too weakly or not at all. In rev-vdW-DF2, 7 differences between them of over 0.2 eV (0.61 on average) were 25% off, and 100% had the right sign. So rev-vdW-DF2 missed our pass mark (0.2 eV and 25%, with differences under 50% off and 85% right in sign). Trends between faces are barely tested. No measured case had a halogen, a precursor or a large ligand, or was on Mo or a compound.", "A random 75 early fragments were searched again, about three times as hard and from another seed. In rev-vdW-DF2 that found a state over 0.1 eV lower (3% of a mean formation energy) in 6 of them, by at most 0.8 eV. The larger ones among them had had about 50 to 65 starts on PET-MAD, where later ones have 112."], "first_starts_that_became_something_else_on_PET-MAD": {"SiH* + Br* + H*": 12, "Br* + 2 H* + Si*": 9, "SiH2* + Br*": 8, "SiHBr* + H*": 1}, "formation_energy_eV": {"reaction": "SiH4(g) + HBr(g) → SiH2Br* + 1.5 H2(g)", "rev-vdW-DF2": -2.95, "r²SCAN+rVV10": -3.21, "optB88-vdW": -2.93, "RPBE": -2.21, "range": "1.00 eV, 35% of their mean size (0.28 eV without RPBE)", "signs": "agree"}, "in_rev-vdW-DF2": {"bonded": "Si to 2 Mo; H to 1 Mo; Br to 1 Mo", "bonds_to_the_slab_Å": {"Si1–Mo(s)": [2.42, 2.73], "H2–Mo(s)": [1.97], "Br4–Mo(s)": [2.66]}, "own_bonds_Å": {"Si1–H2": 1.61, "Si1–H3": 1.5, "Si1–Br4": 2.49}, "bader_charge_e": -0.55, "bader_charges_e": {"Si1": 1.27, "H2": -0.61, "H3": -0.63, "Br4": -0.57}, "work_function_eV": {"clean": 4.27, "with_it": 4.38}, "d_band_centre_of_the_bonded_atoms_when_clean_eV": -0.13, "largest_move_of_a_slab_atom_Å": 0.16, "wavenumbers_cm-1": "20 47 110 161 208 307 414 584 665 1184 1495 2078", "structure_Å": "Si1 0.00 0.00 1.64; H2 1.20 1.03 1.95; H3 -0.84 0.29 2.85; Br4 1.04 -2.03 2.64; Mo(s) -0.26 -0.37 -0.74; Mo(s) 1.53 1.67 0.11; Mo(s) 0.60 -2.76 0.12"}, "doubts": ["Some of these results are doubtful; see the notes after them."], "notes_on_the_results": {"doubts": ["In DFT 1 of its 2 starts didn't stay whole, and the lowest of those became SiH2* + Br*, so this minimum may be a high and short-lived one, whose energy is no guide to how strongly the face binds it."]}, "run_times": ["a search for a fragment's poses with the learned potential PET-MAD (88 atoms): 308 s on 16 vCPUs (Intel Xeon).", "relaxations with a learned potential, and not DFT (88 atoms): 18 s on one shared H100.", "rev-vdW-DF2 relaxation of a slab, 3 runs (84 to 88 atoms): 71 to 210 s each on 16 vCPUs (AMD EPYC, Intel Xeon).", "rev-vdW-DF2 single point on a slab, with a search for lower electronic states, 3 runs (84 to 88 atoms): 55 to 929 s each on 16 vCPUs (AMD EPYC, Intel Xeon).", "r²SCAN+rVV10 single point on a slab, with a search for lower electronic states, 2 runs (84 to 88 atoms): 183 to 482 s each on 16 vCPUs (AMD EPYC, Intel Xeon).", "optB88-vdW single point on a slab, with a search for lower electronic states, 2 runs (84 to 88 atoms): 81 to 210 s each on 16 vCPUs (Intel Xeon).", "RPBE single point on a slab, with a search for lower electronic states, 2 runs (84 to 88 atoms): 142 to 168 s each on 16 vCPUs (Intel Xeon).", "rev-vdW-DF2 force constants of an adsorbate by finite differences in the DFT code (88 atoms): 814 s on 16 vCPUs (Intel Xeon)."]}